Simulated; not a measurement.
{"formula": "Fe2As", "space_group": "P4/nmm", "property": "the elastic constants, and the bulk, shear and Young's moduli", "method": {"name": "small strains, starting from the crystal as relaxed in r²SCAN", "program": "our DFT code", "run_in": "r²SCAN", "as_run": ["Our DFT code strained the relaxed crystal, in r²SCAN."], "in_general": "The cell is strained slightly along each independent direction, its atoms are relaxed, and the elastic constants are read from the stresses, in the ground state's own method and magnetic order. The moduli are Hill's means for a dense polycrystal at 0 K. They say how a perfect crystal gives at first, and nothing of when it yields or breaks. Our DFT code, VASP or ABINIT gives the forces and stresses, and our own scripts fit the constants to them. Outside our DFT code they also relax the atoms, and they correct VASP's stress for its cutoff."}, "notes": ["Our DFT code strained the relaxed crystal, in r²SCAN."], "values": {"bulk_modulus_in_GPa": 107, "shear_modulus_in_GPa": 34, "Young's_modulus_in_GPa": 91}, "structure": {"origin_choice": 2, "cell": {"a": 3.83, "c": 5.72}, "sites": [["Fe", "2a", 0.75, 0.25, 0], ["Fe", "2c", 0.25, 0.25, 0.2793], ["As", "2c", 0.25, 0.25, 0.7186]], "relaxed_in": "r²SCAN", "starting_structure": "a measured one from the Crystallography Open Database"}, "notes_on_the_results": {"notes": ["Elastic constants in GPa (atoms relaxed under strains of about 2%, x along a and y in the plane of a and b): C₁₁ = 147, C₁₂ = 73.6, C₁₃ = 84.4, C₃₃ = 195, C₄₄ = 22.4, C₆₆ = 51.8.", "A polycrystal, by Hill's mean: bulk modulus 107 GPa, shear modulus 33.6 GPa, Young's modulus 91.4 GPa, Poisson's ratio 0.36."]}, "run_times": {"this_calculation": ["Our DFT code, r²SCAN relaxation in a fixed cell for the elastic constants, 5 runs (12 atoms, 1,944 k-points, spin-polarised): from 95 s (3 steps) to 7.8 min (6 steps) on 16 vCPUs, summing to 25 min."]}}